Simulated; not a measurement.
{"formula": "AsSeBr", "space_group": "P2_1/m", "property": "one free layer's structure and bands, and the energy to peel it off the crystal", "method": {"name": "r²SCAN+rVV10, with HSE06 for the gap that is marked so", "program": "dft", "known_error": "In our tests its exfoliation energies lay within the wide scatter of measurements for three crystals and 35% under the one measurement for a fourth, the gaps of 11 monolayers were on average a fifth narrower than tunnelling spectra give on a substrate (which itself narrows them), and the ionisation energies of three dichalcogenides were within 0.15 eV of the usual values on a substrate, so that with the narrow gaps their affinities came out 0.4 to 0.6 eV too large, while wide-gap BN's ionisation energy was 1.5 eV too small. Those tests were all without HSE06."}, "notes": ["X lies along the layer's a, and Y along its b.", "Here k is in the reciprocal vectors of the layer's cell.", "The layer's values leave out spin–orbit coupling.", "The shortest contact between the crystal's layers is Br–Br.", "The layer was relaxed with about 14 Å of vacuum between its images, keeping its symmetry, and wasn't tested for distortions or unstable vibrations. Its cell is converged to about 0.3% by its stress, with any steps made between relaxations in fixed cells.", "The space group and the ground state are the bulk crystal's, as are the sizes of the errors in the later notes, though their warnings about the method hold for the layer too.", "The remaining notes are on the crystal's structure and ground state.", "The gap in r²SCAN+rVV10 is typically 20 to 30% too narrow, by our tests."], "caution": "Some of these results are doubtful; see the notes after them.", "values": {"exfoliation_energy_meV_per_Å2": 15.5, "exfoliation_energy_meV_per_atom": 65, "exfoliation_energy_from_a_better_stacking_meV_per_Å2": 15.8, "layer_band_gap_eV": 1.49, "layer_gap_is_direct": false, "layer_least_direct_gap_eV": 1.63, "layer_valence_top_at": "a point near k = (0.14, 0.5)", "layer_conduction_bottom_at": "Y", "layer_band_gap_hse06_eV": 1.87, "layer_ionisation_energy_eV": 6.11, "layer_electron_affinity_eV": 4.62, "layer_magnetic_order": "none", "layer_thickness_between_outermost_nuclei_Å": 3.66, "layer_strain_when_freed_percent": {"least": -1.5, "greatest": 0.0}, "layer_spacing_in_the_crystal_Å": 6.36, "shortest_contact_between_layers_Å": 3.71}, "structure": {"free_layer": {"layer_group_in_its_standard_setting": "p2_1/m11", "cell": {"a": 3.781, "b": 6.522, "gamma": 90.0}, "columns": ["element", "x", "y", "height_Å"], "atoms": [["As", 0.75, 0.2304, -0.044], ["As", 0.25, 0.7696, 0.044], ["Se", 0.75, 0.9164, -1.459], ["Se", 0.25, 0.0836, 1.459], ["Br", 0.25, 0.4026, -1.831], ["Br", 0.75, 0.5974, 1.831]], "relaxed_in": "r²SCAN+rVV10"}, "bulk_crystal": {"cell": {"a": 6.622, "b": 3.782, "c": 6.366, "beta": 91.09}, "sites": [["As", "2e", 0.2258, 0.25, 0.4985], ["Se", "2e", 0.9184, 0.25, 0.2663], ["Br", "2e", 0.6029, 0.25, 0.7756]], "relaxed_in": "r²SCAN+rVV10", "starting_structure": "a calculated one, made by putting other elements into a structure from the Materials Project or the Crystallography Open Database and relaxing it with the learned potential PET-OMat"}}, "ground_state": {"method": "r²SCAN+rVV10", "program": "dft", "energy_above_hull_meV_per_atom": 11, "magnetic_order": "none"}, "notes_on_the_results": {"notes": ["By an estimate from runs of rigid layers, the crystal would gain 0.3 meV/Å² by sliding its layers to another stacking.", "Where the edges lie is less sure than the gap, since other valleys may come close.", "In HSE06, by the DFT code, at the same positions and without spin–orbit coupling, the layer's gap is 1.87 eV, indirect by 0.16 eV. The crystal's gap in HSE06 is 1.58 eV.", "The remaining notes are on the crystal's structure and ground state.", "The crystal lies 11 meV per atom above another structure of this formula, one built by analogy with a form of AsSeI, in space group P2_1/c, whose strongest bonds, judged by their lengths, form chains."]}, "run_times": {"this_property": ["r²SCAN+rVV10 single point, 10 runs (6 atoms): from 8 s to 17 s (both of those: 120 k-points) on 4 vCPUs (Intel Xeon), summing to 2.0 min.", "r²SCAN+rVV10 relaxation in a fixed cell, 4 runs (6 atoms, 24 k-points, cell with vacuum): from 15 s (5 steps) to 26 s (7 steps) on 4 vCPUs (Intel Xeon), summing to 78 s.", "r²SCAN+rVV10 single point with band energies, 2 runs (6 atoms, 24 k-points, cell with vacuum): 8 s (bands at 59 k-points) and 15 s (bands at 69 k-points) on 16 vCPUs (Intel Xeon).", "r²SCAN+rVV10 single point with band energies (6 atoms, 24 k-points, bands at 15 k-points, cell with vacuum): 18 s on 4 vCPUs (Intel Xeon).", "HSE06 single point with band energies (6 atoms, 32 k-points, bands at 3 k-points, cell with vacuum): 23 s on 32 vCPUs (Intel Xeon).", "HSE06 single point with band energies (6 atoms, 105 k-points, bands at 5 k-points): 9 s on 16 vCPUs (AMD EPYC).", "Together these used 35 vCPU-minutes."]}}